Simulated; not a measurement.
{"formula": "SrMg2As2", "space_group": "P-3m1", "property": "band gap", "method": {"name": "HSE06, without phonons or spin–orbit coupling, but for the values that name the coupling", "program": "dft", "known_error": "In our tests on 150 semiconductors to which it gave 1 to 4 eV, HSE06 missed the measured gap by 0.3 eV on average, and was up to about 1 eV too narrow in ionic ones."}, "notes": ["In our tests on 16 gaps under 4 eV, HSE06 with the coupling was 0.2 eV narrower than measured on average, and it can be 1 eV narrower in an ionic crystal."], "structure": {"cell": {"a": 4.402, "c": 7.381}, "sites": [["Sr", "1a", 0, 0, 0], ["Mg", "2d", "1/3", "2/3", 0.3714], ["As", "2d", "1/3", "2/3", 0.7381]], "relaxed_in": "r²SCAN+rVV10", "starting_structure": "a calculated one from the Materials Project"}, "values": {"band_gap_eV": 1.95, "gap_type": "indirect", "valence_top_at": "Γ", "conduction_bottom_at": "M", "least_direct_gap_eV": 2.38, "least_direct_gap_at": "Γ", "band_gap_with_spin_orbit_eV": 1.86}, "ground_state": {"method": "r²SCAN+rVV10", "program": "dft", "energy_above_hull_meV_per_atom": 0, "band_gap_eV": 1.69, "magnetic_order": "none"}, "notes_on_the_results": {"notes": ["The gap with spin–orbit coupling is HSE06's, less the 0.09 eV that the coupling takes from the gap in r²SCAN on this structure."]}, "run_times": {"this_property": ["HSE06 single point with band energies (5 atoms, 75 k-points, bands at 4 k-points): 20 s on 16 vCPUs (AMD EPYC).", "r²SCAN single point, 2 runs (5 atoms): 3 s (75 k-points) and 7 s (375 k-points) on 4 vCPUs (AMD EPYC).", "r²SCAN single point with band energies, 2 runs (5 atoms, 75 k-points): 4 s (bands at 21 k-points) and 7 s (bands at 69 k-points) on 4 vCPUs (AMD EPYC).", "r²SCAN+SOC single point with band energies (5 atoms, 75 k-points, with a search for the band edges): 37 s on 16 vCPUs (AMD EPYC).", "Together these used 17 vCPU-minutes.", "Of these, the runs added for a study of the band edges with spin–orbit coupling used 11 vCPU-minutes."]}}